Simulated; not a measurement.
{"material": "Ni₂Ge on CdZnTe₂(001)", "family": "semiconductors under one contact", "design": {"semiconductor": "CdZnTe2", "face": "(001)", "contact": "Ni2Ge"}, "name": "Ni₂Ge on CdZnTe₂(001)", "semiconductor": "CdZnTe2", "semiconductor_face": "(001)", "contact": "Ni2Ge", "contact_structure": "Co₂Si type", "contact_space_group": "Pnma", "spin": "none, so any magnetic order is left out", "terminating_element": null, "segregated_element": null, "method": "Periodic cells of alternating semiconductor and contact, each with two interfaces and its own orientation of the contact, which takes the strain. The learned potential PET-MAD chose each cell's endings and arrangement. Our DFT code then relaxed all but the semiconductor's middle in r²SCAN (PAW, 480 eV). A barrier joins r²SCAN's Fermi level to the bulk's HSE06 band edges through the electrostatic potential in that middle, with spin–orbit coupling in the valence edge. It and the interface energy are means of the cell's two interfaces. The interface energy is against the bulk semiconductor and the strained contact, whose strain energy is the learned potential's, at the chemical potentials given, which are in the middle of any range that is left free, and against the pure element for any added atoms. That with no reservoir has each cell at the potentials that favour it least, of those that the two crystals allow with the difference between the two mixed elements held as given. A relaxation has settled once its forces are under 0.12 eV/Å and the next step promises under 0.03 eV, or once they are under 0.35 eV/Å and two steps have gained under 0.03 eV.", "check_against_measurements": {"summary": "The calculated electron barriers were compared with 84 published values, for cleanly laid metals and a few silicides on 16 semiconductors, and their difference between two semiconductors under one contact was 0.42 eV off (root mean square), or 0.38 eV without two partly finished cases. Diamond, SiC, GaN and ZnO were then set aside, as their barriers had been 0.6 to 1.2 eV off in separate checks of changing the contact, and on the other eleven it was 0.30 eV off, against 0.58 eV for predicting none, with barriers that were 0.16 eV too low on average, and nearly 0.4 eV on ZnS, ZnTe and CdTe. The difference between two contacts on one III–V crystal was worse than predicting none, and so was that between two nitrides or other such compounds on Si or Ge. On Ge, counting a later comparison, six of the seven contacts that were calculated under 0.35 eV measure 0.49 to 0.60. The ordered alloys, InAs, GaSb, AlSb, AlP, BP, BAs, BeTe, CdSe, the polar faces of CdS, compound contacts on any of these but Si and Ge, hole barriers, interface energies and the effect of changing the face are unchecked.", "properties": {"electron barrier": {"bar": "missed, with an error in a change of 0.42 eV, against a bar of 0.40 and 1.50 for predicting no change, once two partly finished cases are counted", "least_change_taken_as_resolved": "0.45 eV"}}, "failed": {"a barrier's change between two contacts on one III–V crystal": "an error in a change of 0.22 eV, against a bar of 0.40 and 0.17 for predicting no change", "a barrier's change between two nitrides or other such compounds on Si or Ge": "an error in a change of 0.36 eV, against a bar of 0.40 and 0.26 for predicting no change"}}, "notes": ["every interface is clean and at 0 K; the search lets the outer 3 to 4 Å of each crystal mix, which for a reactive metal can take up most or all of the contact, as that may be only 11 Å thick", "the search is short and can miss the lowest arrangement, and the barriers have no image lowering or band bending", "the k-mesh is shifted to leave out the zone's centre, so states at a band's very edge aren't sampled; a negative barrier means that the Fermi level lies in the band, and its size is rough", "VASP supplied the band edges' small steps from the k-mesh to the true extrema, and the spin–orbit shift", "the two mixed elements' chemical potentials differ as the energies of formation of CdTe and ZnTe do, or as nearly as the contact allows", "CdZnTe₂ is an ordered crystal, which stands for the alloy with equal parts", "a parent compound's calculated gap is 0.2 to 0.4 eV too narrow, so this crystal's is probably narrower than the real alloy's"], "caution": "Some of these results are doubtful; see the notes after them.", "electron_barrier_eV": 0.83, "hole_barrier_eV": 0.64, "hse06_band_gap_eV": 1.48, "interface_energy_J_per_m2": 1.1, "interface_energy_with_no_reservoir_J_per_m2": 1.37, "values_are": "means over the cells", "cells_without_a_result": 0, "barrier_standard_error_eV": 0.12, "barrier_standard_error_is": "from the difference between a cell's two interfaces", "chemical_potentials_against_the_elements_eV": {"Cd": -0.56, "Zn": -0.56, "Te": -0.56, "Ni": -0.19, "Ge": -0.39}, "cells": [{"contact_face": "(001)", "contact_strains_percent": [4.9, -1.5], "area_angstrom2": 119.8, "formula": "Cd23Ge47Ni96Te54Zn24", "electron_barrier_eV": 0.89, "hole_barrier_eV": 0.58, "interface_energy_J_per_m2": 1.11, "rough_electron_barriers_at_the_semiconductors_upper_and_lower_faces_from_the_field_in_its_middle_eV": [0.65, 1.14], "depth_of_the_deepest_atom_whose_bonding_differs_from_the_bulks_angstrom": 3.5, "k_mesh": [4, 2, 1], "largest_force_eV_per_angstrom": 0.053, "relaxation_settled": true, "thickest_mixed_layer_angstrom": 0.0, "contact_atoms": 143, "contact_atoms_over_3.6_angstrom_from_the_semiconductors": 105, "structure_from_the_learned_potential": {"lattice_angstrom": [[4.468, 4.468, 0.0], [-13.403, 13.403, 0.0], [-4.291, 4.251, 41.555]], "species": ["Ge", "Ge", "Ge", "Ge", "Ge", "Ge", "Ni", "Ni", "Ni", "Ni", "Ni", "Ni", "Ni", "Ni", "Ni", "Ni", "Ni", "Ni", "Ge", "Ge", "Ge", "Ge", "Ge", "Ge", "Ni", "Ni", "Ni", "Ni", "Ni", "Ni", "Ni", "Ni", "Ni", "Ni", "Ni", "Te", "Te", "Te", "Te", "Te", "Te", "Cd", "Cd", "Cd", "Cd", "Cd", "Te", "Te", "Te", "Te", "Te", "Te", "Zn", "Zn", "Zn", "Zn", "Zn", "Zn", "Te", "Te", "Te", "Te", "Te", "Te", "Cd", "Cd", "Cd", "Cd", "Cd", "Cd", "Te", "Te", "Te", "Te", "Te", "Te", "Zn", "Zn", "Zn", "Zn", "Zn", "Zn", "Te", "Te", "Te", "Te", "Te", "Te", "Cd", "Cd", "Cd", "Cd", "Cd", "Cd", "Te", "Te", "Te", "Te", "Te", "Te", "Zn", "Zn", "Zn", "Zn", "Zn", "Zn", "Te", "Te", "Te", "Te", "Te", "Te", "Cd", "Cd", "Cd", "Cd", "Cd", "Cd", "Te", "Te", "Te", "Te", "Te", "Te", "Zn", "Zn", "Zn", "Zn", "Zn", "Te", "Zn", "Te", "Te", "Te", "Te", "Te", "Ni", "Ge", "Ge", "Ge", "Ge", "Ge", "Ni", "Ni", "Ni", "Ni", "Ni", "Ni", "Ni", "Ni", "Ni", "Ni", "Ni", "Ni", "Ge", "Ge", "Ge", "Ge", "Ge", "Ge", "Ni", "Ni", "Ni", "Ni", "Ni", "Ni", "Ni", "Ni", "Ni", "Ni", "Ni", "Ni", "Ge", "Ge", "Ge", "Ge", "Ge", "Ge", "Ni", "Ni", "Ni", "Ni", "Ni", "Ni", "Ni", "Ni", "Ni", "Ni", "Ni", "Ni", "Ge", "Ge", "Ge", "Ge", "Ge", "Ge", "Ni", "Ni", "Ni", "Ni", "Ni", "Ni", "Ni", "Ni", "Ni", "Ni", "Ni", "Ni", "Ge", "Ge", "Ge", "Ge", "Ge", "Ge", "Ni", "Ni", "Ni", "Ni", "Ni", "Ni", "Ni", "Ni", "Ni", "Ni", "Ni", "Ni", "Ge", "Ge", "Ge", "Ge", "Ge", "Ge", "Ni", "Ni", "Ni", "Ni", "Ni", "Ni", "Ni", "Ni", "Ni", "Ni", "Ni", "Ni"], "cartesian_positions_angstrom": [[-4.786, 10.856, -16.365], [-5.543, 5.651, -16.272], [-8.44, 11.742, -16.318], [-12.164, 12.492, -16.287], [-1.784, 5.021, -16.247], [1.966, 4.336, -16.248], [-7.981, 14.563, -16.055], [1.688, 1.957, -15.993], [-2.072, 2.629, -15.96], [-5.072, 8.531, -15.988], [-1.305, 7.714, -15.987], [-8.771, 9.376, -15.974], [-6.772, 10.644, -15.138], [-9.651, 16.931, -15.062], [-3.76, 4.743, -15.072], [-10.374, 11.622, -15.095], [0.011, 4.215, -15.021], [-3.043, 10.114, -14.975], [-3.303, 7.686, -14.678], [-7.056, 8.3, -14.643], [-9.912, 14.561, -14.67], [-0.27, 1.828, -14.614], [-6.241, 13.808, -14.655], [0.428, 6.88, -14.555], [-4.76, 11.995, -14.303], [-5.317, 6.667, -14.104], [-11.978, 13.608, -14.072], [-8.328, 12.839, -14.121], [-1.69, 5.979, -13.983], [2.14, 5.322, -13.928], [-7.904, 15.53, -13.751], [1.763, 2.746, -13.624], [-1.989, 3.392, -13.603], [-5.17, 9.373, -13.601], [-1.337, 8.53, -13.618], [-6.613, 11.378, -12.751], [-10.369, 12.244, -12.589], [-9.539, 17.175, -12.544], [-3.664, 4.974, -12.536], [0.122, 4.312, -12.477], [-3.007, 9.962, -12.414], [-5.627, 7.76, -11.65], [-1.921, 7.206, -11.319], [2.279, 6.604, -11.3], [-11.2, 15.014, -11.114], [-6.709, 11.285, -9.766], [0.095, 6.73, -9.379], [-0.036, 2.072, -9.369], [-4.275, 6.894, -9.35], [-8.855, 15.457, -9.439], [-9.304, 11.131, -9.266], [-4.111, 11.263, -9.212], [-4.474, 13.459, -7.765], [-8.968, 13.392, -7.848], [0.008, 8.979, -7.897], [-4.452, 9.03, -7.801], [-0.024, -0.224, -7.913], [0.013, 4.394, -7.896], [-6.702, 13.403, -6.376], [-11.169, 13.403, -6.376], [-2.234, 8.936, -6.376], [-6.702, 8.936, -6.376], [2.234, 4.468, -6.376], [-2.234, 4.468, -6.376], [-6.702, 11.169, -4.653], [-11.169, 11.169, -4.653], [-2.234, 6.702, -4.653], [-6.702, 6.702, -4.653], [-11.169, 15.637, -4.653], [2.234, 6.702, -4.653], [-4.468, 11.169, -2.929], [-8.936, 11.169, -2.929], [0.0, 6.702, -2.929], [-4.468, 6.702, -2.929], [-8.936, 15.637, -2.929], [0.0, 2.234, -2.929], [-4.468, 13.403, -1.464], [-8.936, 13.403, -1.464], [0.0, 8.936, -1.464], [-4.468, 8.936, -1.464], [0.0, 0.0, -1.464], [0.0, 4.468, -1.464], [-6.702, 13.403, 0.0], [-11.169, 13.403, 0.0], [-2.234, 8.936, 0.0], [-6.702, 8.936, 0.0], [2.234, 4.468, 0.0], [-2.234, 4.468, 0.0], [-6.702, 11.169, 1.724], [-11.169, 11.169, 1.724], [-2.234, 6.702, 1.724], [-6.702, 6.702, 1.724], [-11.169, 15.637, 1.724], [2.234, 6.702, 1.724], [-4.468, 11.169, 3.447], [-8.936, 11.169, 3.447], [0.0, 6.702, 3.447], [-4.468, 6.702, 3.447], [-8.936, 15.637, 3.447], [0.0, 2.234, 3.447], [-4.468, 13.403, 4.912], [-8.936, 13.403, 4.912], [0.0, 8.936, 4.912], [-4.468, 8.936, 4.912], [0.0, 0.0, 4.912], [0.0, 4.468, 4.912], [-6.702, 13.403, 6.376], [-11.169, 13.403, 6.376], [-2.234, 8.936, 6.376], [-6.702, 8.936, 6.376], [2.234, 4.468, 6.376], [-2.234, 4.468, 6.376], [-6.747, 11.164, 8.087], [-11.158, 11.156, 8.074], [-2.319, 6.733, 8.153], [-6.84, 6.714, 8.167], [-11.036, 15.639, 8.047], [2.448, 6.715, 8.026], [-4.613, 10.812, 9.799], [0.151, 6.768, 9.636], [0.173, 2.348, 9.803], [-8.89, 15.624, 9.875], [-9.009, 10.981, 9.881], [-4.539, 6.576, 10.021], [-4.738, 13.044, 11.095], [0.347, 4.654, 11.146], [-13.288, 13.491, 11.204], [-9.036, 13.295, 11.223], [-3.956, 4.302, 11.264], [-1.766, 5.054, 12.59], [-4.712, 7.138, 12.634], [2.494, 4.93, 12.686], [-6.963, 12.856, 12.719], [-11.177, 13.388, 12.744], [-7.465, 7.687, 12.896], [-0.496, 8.332, 13.846], [-2.562, 6.972, 14.082], [-1.461, 2.386, 14.636], [-4.171, 8.6, 14.683], [-7.112, 14.592, 14.685], [-11.025, 15.259, 14.666], [-7.785, 9.492, 14.762], [-4.722, 6.082, 14.928], [-3.829, 10.931, 14.991], [-7.496, 11.771, 14.99], [-1.178, 4.654, 14.977], [-11.348, 12.379, 15.036], [2.648, 4.123, 15.041], [-3.298, 3.375, 15.747], [-8.991, 15.44, 15.783], [-2.11, 8.86, 15.795], [0.55, 2.776, 15.779], [-9.6, 10.462, 15.852], [-5.824, 9.717, 15.946], [0.825, 5.217, 16.024], [-9.312, 12.842, 16.049], [-5.524, 12.062, 16.134], [-13.174, 13.376, 16.092], [-2.788, 5.779, 16.185], [-6.419, 6.73, 16.298], [-7.956, 8.46, 16.911], [-7.206, 13.605, 16.877], [-11.089, 14.274, 16.865], [-4.311, 7.668, 16.912], [-1.468, 1.525, 16.883], [-0.747, 6.776, 16.937], [-7.609, 11.033, 17.442], [-11.423, 11.694, 17.429], [-3.875, 10.264, 17.52], [-4.703, 4.999, 17.501], [2.711, 3.414, 17.416], [-1.119, 4.155, 17.423], [-2.33, 8.488, 18.129], [-3.171, 3.148, 18.111], [-6.005, 9.344, 18.232], [-9.038, 15.186, 18.145], [-9.725, 10.079, 18.176], [0.591, 2.513, 18.118], [-2.659, 6.163, 18.498], [1.046, 5.231, 18.399], [-6.321, 7.007, 18.59], [-9.303, 12.808, 18.432], [-5.551, 12.168, 18.496], [-13.066, 13.547, 18.449], [-0.633, 7.52, 19.409], [-1.382, 2.274, 19.347], [-4.281, 8.313, 19.43], [-7.271, 14.255, 19.373], [-8.01, 9.08, 19.43], [-11.037, 14.97, 19.354], [-0.908, 5.16, 19.671], [2.828, 4.401, 19.675], [-4.596, 5.954, 19.75], [-7.55, 11.913, 19.72], [-3.837, 11.193, 19.767], [-11.293, 12.625, 19.683], [-2.216, 9.459, 20.434], [-2.989, 4.192, 20.372], [-5.934, 10.227, 20.501], [-8.936, 16.136, 20.408], [-9.663, 10.948, 20.465], [0.726, 3.453, 20.394], [-2.597, 6.839, 21.018], [1.101, 6.062, 20.932], [-6.293, 7.607, 21.068], [-9.305, 13.534, 20.981], [-5.566, 12.812, 21.022], [0.35, 0.865, 20.966], [-0.489, 7.783, 21.716], [-1.269, 2.566, 21.674], [-4.197, 8.558, 21.753], [-7.216, 14.498, 21.709], [-7.939, 9.298, 21.757], [-10.961, 15.229, 21.678], [-0.975, 4.921, 21.999], [2.741, 4.183, 22.006], [-4.665, 5.656, 22.056], [-7.678, 11.654, 22.042], [-3.922, 10.902, 22.073], [-11.416, 12.397, 22.01], [-2.221, 8.745, 22.963], [-2.981, 3.567, 22.926], [-5.962, 9.478, 22.982], [-8.984, 15.46, 22.894], [-9.721, 10.206, 22.961], [0.713, 2.835, 22.908], [-2.681, 5.921, 23.272], [1.01, 5.182, 23.214], [-6.402, 6.634, 23.293], [-9.447, 12.561, 23.256], [-5.703, 11.842, 23.263], [-13.167, 13.33, 23.257], [-0.582, 6.902, 24.021], [-1.347, 1.675, 23.972], [-4.318, 7.622, 24.042], [-7.348, 13.537, 24.011], [-8.064, 8.317, 24.011], [-11.084, 14.281, 23.952], [-0.984, 4.31, 24.531], [2.766, 3.504, 24.54], [-4.696, 5.052, 24.553], [-7.736, 10.919, 24.536], [-3.96, 10.2, 24.535], [-11.443, 11.666, 24.517]]}, "structure_relaxed_in_r2scan": {"lattice_angstrom": [[4.468, 4.468, 0.0], [-13.403, 13.403, 0.0], [-4.268, 4.226, 41.549]], "species": ["Ge", "Ge", "Ge", "Ge", "Ge", "Ge", "Ni", "Ni", "Ni", "Ni", "Ni", "Ni", "Ni", "Ni", "Ni", "Ni", "Ni", "Ni", "Ge", "Ge", "Ge", "Ge", "Ge", "Ge", "Ni", "Ni", "Ni", "Ni", "Ni", "Ni", "Ni", "Ni", "Ni", "Ni", "Ni", "Te", "Te", "Te", "Te", "Te", "Te", "Cd", "Cd", "Cd", "Cd", "Cd", "Te", "Te", "Te", "Te", "Te", "Te", "Zn", "Zn", "Zn", "Zn", "Zn", "Zn", "Te", "Te", "Te", "Te", "Te", "Te", "Cd", "Cd", "Cd", "Cd", "Cd", "Cd", "Te", "Te", "Te", "Te", "Te", "Te", "Zn", "Zn", "Zn", "Zn", "Zn", "Zn", "Te", "Te", "Te", "Te", "Te", "Te", "Cd", "Cd", "Cd", "Cd", "Cd", "Cd", "Te", "Te", "Te", "Te", "Te", "Te", "Zn", "Zn", "Zn", "Zn", "Zn", "Zn", "Te", "Te", "Te", "Te", "Te", "Te", "Cd", "Cd", "Cd", "Cd", "Cd", "Cd", "Te", "Te", "Te", "Te", "Te", "Te", "Zn", "Zn", "Zn", "Zn", "Zn", "Te", "Zn", "Te", "Te", "Te", "Te", "Te", "Ni", "Ge", "Ge", "Ge", "Ge", "Ge", "Ni", "Ni", "Ni", "Ni", "Ni", "Ni", "Ni", "Ni", "Ni", "Ni", "Ni", "Ni", "Ge", "Ge", "Ge", "Ge", "Ge", "Ge", "Ni", "Ni", "Ni", "Ni", "Ni", "Ni", "Ni", "Ni", "Ni", "Ni", "Ni", "Ni", "Ge", "Ge", "Ge", "Ge", "Ge", "Ge", "Ni", "Ni", "Ni", "Ni", "Ni", "Ni", "Ni", "Ni", "Ni", "Ni", "Ni", "Ni", "Ge", "Ge", "Ge", "Ge", "Ge", "Ge", "Ni", "Ni", "Ni", "Ni", "Ni", "Ni", "Ni", "Ni", "Ni", "Ni", "Ni", "Ni", "Ge", "Ge", "Ge", "Ge", "Ge", "Ge", "Ni", "Ni", "Ni", "Ni", "Ni", "Ni", "Ni", "Ni", "Ni", "Ni", "Ni", "Ni", "Ge", "Ge", "Ge", "Ge", "Ge", "Ge", "Ni", "Ni", "Ni", "Ni", "Ni", "Ni", "Ni", "Ni", "Ni", "Ni", "Ni", "Ni"], "cartesian_positions_angstrom": [[-4.824, 10.84, -16.374], [-5.559, 5.653, -16.275], [-8.464, 11.77, -16.345], [-12.176, 12.473, -16.321], [-1.795, 5.008, -16.238], [1.968, 4.358, -16.249], [-7.978, 14.544, -16.077], [1.693, 1.985, -15.997], [-2.064, 2.599, -15.954], [-5.067, 8.498, -16.003], [-1.296, 7.696, -15.98], [-8.784, 9.4, -15.976], [-6.812, 10.675, -15.142], [-9.648, 16.947, -15.057], [-3.772, 4.773, -15.072], [-10.386, 11.597, -15.124], [0.018, 4.234, -15.021], [-3.058, 10.127, -15.0], [-3.302, 7.681, -14.688], [-7.06, 8.324, -14.669], [-9.902, 14.571, -14.692], [-0.255, 1.827, -14.612], [-6.246, 13.793, -14.643], [0.435, 6.892, -14.556], [-4.749, 11.976, -14.326], [-5.32, 6.686, -14.108], [-11.953, 13.581, -14.151], [-8.33, 12.818, -14.157], [-1.681, 5.982, -13.987], [2.158, 5.335, -13.914], [-7.892, 15.494, -13.746], [1.765, 2.711, -13.598], [-2.014, 3.404, -13.606], [-5.213, 9.373, -13.624], [-1.378, 8.544, -13.61], [-6.583, 11.416, -12.745], [-10.362, 12.267, -12.63], [-9.528, 17.168, -12.561], [-3.689, 4.995, -12.554], [0.126, 4.304, -12.512], [-3.04, 10.051, -12.487], [-5.559, 7.796, -11.641], [-1.882, 7.209, -11.354], [2.284, 6.602, -11.316], [-11.227, 15.062, -11.103], [-6.697, 11.286, -9.734], [0.097, 6.723, -9.376], [-0.052, 2.061, -9.344], [-4.251, 6.9, -9.339], [-8.862, 15.452, -9.432], [-9.301, 11.129, -9.278], [-4.089, 11.266, -9.212], [-4.474, 13.466, -7.771], [-8.97, 13.379, -7.847], [0.002, 8.972, -7.893], [-4.457, 9.047, -7.801], [-0.024, -0.246, -7.906], [0.011, 4.387, -7.889], [-6.702, 13.403, -6.376], [-11.169, 13.403, -6.376], [-2.234, 8.936, -6.376], [-6.702, 8.936, -6.376], [2.234, 4.468, -6.376], [-2.234, 4.468, -6.376], [-6.702, 11.169, -4.653], [-11.169, 11.169, -4.653], [-2.234, 6.702, -4.653], [-6.702, 6.702, -4.653], [-11.169, 15.637, -4.653], [2.234, 6.702, -4.653], [-4.468, 11.169, -2.929], [-8.936, 11.169, -2.929], [0.0, 6.702, -2.929], [-4.468, 6.702, -2.929], [-8.936, 15.637, -2.929], [0.0, 2.234, -2.929], [-4.468, 13.403, -1.464], [-8.936, 13.403, -1.464], [0.0, 8.936, -1.464], [-4.468, 8.936, -1.464], [0.0, 0.0, -1.464], [0.0, 4.468, -1.464], [-6.702, 13.403, 0.0], [-11.169, 13.403, 0.0], [-2.234, 8.936, 0.0], [-6.702, 8.936, 0.0], [2.234, 4.468, 0.0], [-2.234, 4.468, 0.0], [-6.702, 11.169, 1.724], [-11.169, 11.169, 1.724], [-2.234, 6.702, 1.724], [-6.702, 6.702, 1.724], [-11.169, 15.637, 1.724], [2.234, 6.702, 1.724], [-4.468, 11.169, 3.447], [-8.936, 11.169, 3.447], [0.0, 6.702, 3.447], [-4.468, 6.702, 3.447], [-8.936, 15.637, 3.447], [0.0, 2.234, 3.447], [-4.468, 13.403, 4.912], [-8.936, 13.403, 4.912], [0.0, 8.936, 4.912], [-4.468, 8.936, 4.912], [0.0, 0.0, 4.912], [0.0, 4.468, 4.912], [-6.702, 13.403, 6.376], [-11.169, 13.403, 6.376], [-2.234, 8.936, 6.376], [-6.702, 8.936, 6.376], [2.234, 4.468, 6.376], [-2.234, 4.468, 6.376], [-6.742, 11.166, 8.085], [-11.154, 11.155, 8.081], [-2.311, 6.726, 8.153], [-6.845, 6.716, 8.166], [-11.027, 15.64, 8.055], [2.448, 6.716, 8.029], [-4.607, 10.83, 9.798], [0.154, 6.778, 9.634], [0.176, 2.352, 9.797], [-8.879, 15.636, 9.884], [-8.995, 11.0, 9.88], [-4.531, 6.579, 10.016], [-4.716, 13.066, 11.09], [0.367, 4.656, 11.138], [-13.263, 13.505, 11.207], [-9.013, 13.315, 11.236], [-3.936, 4.304, 11.268], [-1.74, 5.092, 12.575], [-4.66, 7.138, 12.614], [2.516, 4.993, 12.687], [-6.936, 12.844, 12.734], [-11.156, 13.428, 12.774], [-7.426, 7.695, 12.905], [-0.49, 8.327, 13.836], [-2.556, 6.968, 14.064], [-1.44, 2.358, 14.655], [-4.124, 8.616, 14.67], [-7.108, 14.554, 14.698], [-11.021, 15.265, 14.695], [-7.768, 9.463, 14.786], [-4.741, 6.103, 14.881], [-3.803, 10.912, 15.006], [-7.491, 11.731, 15.011], [-1.206, 4.615, 14.964], [-11.347, 12.33, 15.039], [2.66, 4.122, 15.039], [-3.321, 3.341, 15.733], [-8.985, 15.405, 15.802], [-2.067, 8.804, 15.809], [0.552, 2.804, 15.79], [-9.599, 10.409, 15.879], [-5.795, 9.689, 15.956], [0.81, 5.231, 15.973], [-9.326, 12.785, 16.067], [-5.528, 12.035, 16.16], [-13.171, 13.311, 16.122], [-2.822, 5.768, 16.168], [-6.412, 6.69, 16.324], [-7.962, 8.452, 16.908], [-7.237, 13.586, 16.868], [-11.1, 14.258, 16.83], [-4.318, 7.685, 16.882], [-1.465, 1.513, 16.858], [-0.771, 6.749, 16.929], [-7.619, 11.019, 17.484], [-11.451, 11.685, 17.468], [-3.882, 10.271, 17.567], [-4.701, 5.007, 17.538], [2.708, 3.41, 17.445], [-1.158, 4.163, 17.425], [-2.34, 8.492, 18.119], [-3.199, 3.131, 18.097], [-6.014, 9.345, 18.237], [-9.067, 15.155, 18.149], [-9.751, 10.072, 18.193], [0.574, 2.528, 18.107], [-2.681, 6.167, 18.487], [1.019, 5.216, 18.362], [-6.329, 7.015, 18.602], [-9.322, 12.787, 18.451], [-5.568, 12.166, 18.518], [-13.08, 13.574, 18.458], [-0.653, 7.529, 19.401], [-1.394, 2.295, 19.333], [-4.282, 8.332, 19.433], [-7.293, 14.27, 19.387], [-8.017, 9.114, 19.439], [-11.059, 14.999, 19.353], [-0.918, 5.18, 19.655], [2.809, 4.428, 19.667], [-4.601, 5.976, 19.764], [-7.558, 11.925, 19.74], [-3.838, 11.224, 19.784], [-11.307, 12.654, 19.702], [-2.226, 9.477, 20.394], [-3.0, 4.205, 20.31], [-5.933, 10.235, 20.482], [-8.956, 16.164, 20.369], [-9.679, 10.97, 20.444], [0.706, 3.476, 20.356], [-2.609, 6.845, 21.041], [1.091, 6.075, 20.94], [-6.29, 7.614, 21.11], [-9.323, 13.556, 21.023], [-5.566, 12.825, 21.058], [0.347, 0.883, 21.0], [-0.497, 7.79, 21.696], [-1.279, 2.584, 21.65], [-4.195, 8.572, 21.752], [-7.218, 14.504, 21.717], [-7.933, 9.31, 21.768], [-10.963, 15.263, 21.668], [-0.983, 4.942, 21.98], [2.734, 4.219, 21.995], [-4.664, 5.661, 22.061], [-7.676, 11.668, 22.051], [-3.922, 10.915, 22.077], [-11.429, 12.402, 22.019], [-2.223, 8.744, 22.955], [-2.994, 3.575, 22.894], [-5.954, 9.48, 22.992], [-8.995, 15.456, 22.891], [-9.722, 10.209, 22.963], [0.696, 2.845, 22.886], [-2.681, 5.917, 23.28], [0.994, 5.191, 23.197], [-6.401, 6.627, 23.305], [-9.458, 12.556, 23.25], [-5.706, 11.84, 23.274], [-13.18, 13.321, 23.26], [-0.577, 6.91, 23.981], [-1.356, 1.679, 23.916], [-4.307, 7.608, 24.019], [-7.346, 13.528, 23.991], [-8.052, 8.3, 23.99], [-11.093, 14.288, 23.914], [-0.985, 4.308, 24.517], [2.774, 3.499, 24.538], [-4.67, 5.04, 24.566], [-7.719, 10.895, 24.55], [-3.948, 10.183, 24.546], [-11.463, 11.668, 24.551]]}}, {"contact_face": "(100)", "contact_strains_percent": [-1.7, -6.7], "area_angstrom2": 99.8, "formula": "Cd20Ge40Ni79Te45Zn20", "electron_barrier_eV": 0.78, "hole_barrier_eV": 0.7, "interface_energy_J_per_m2": 1.0, "rough_electron_barriers_at_the_semiconductors_upper_and_lower_faces_from_the_field_in_its_middle_eV": [0.85, 0.71], "k_mesh": [4, 4, 1], "largest_force_eV_per_angstrom": 0.031, "relaxation_settled": true, "thickest_mixed_layer_angstrom": 0.0, "contact_atoms": 119, "contact_atoms_over_3.6_angstrom_from_the_semiconductors": 86, "structure_from_the_learned_potential": {"lattice_angstrom": [[4.468, 8.936, 0.0], [-8.936, 4.468, 0.0], [3.877, 0.466, 41.921]], "species": ["Ni", "Ni", "Ni", "Ni", "Ni", "Ni", "Ni", "Ni", "Ni", "Ni", "Ni", "Ni", "Ni", "Ni", "Ni", "Ni", "Ge", "Ge", "Ge", "Ge", "Ge", "Ge", "Ge", "Ge", "Ni", "Ni", "Ni", "Ni", "Ni", "Ni", "Ni", "Te", "Te", "Te", "Te", "Te", "Cd", "Cd", "Cd", "Cd", "Cd", "Te", "Te", "Te", "Te", "Te", "Zn", "Zn", "Zn", "Zn", "Zn", "Te", "Te", "Te", "Te", "Te", "Cd", "Cd", "Cd", "Cd", "Cd", "Te", "Te", "Te", "Te", "Te", "Zn", "Zn", "Zn", "Zn", "Zn", "Te", "Te", "Te", "Te", "Te", "Cd", "Cd", "Cd", "Cd", "Cd", "Te", "Te", "Te", "Te", "Te", "Zn", "Zn", "Zn", "Zn", "Zn", "Te", "Te", "Te", "Te", "Te", "Cd", "Cd", "Cd", "Cd", "Cd", "Te", "Te", "Te", "Te", "Te", "Zn", "Zn", "Zn", "Zn", "Te", "Zn", "Te", "Te", "Te", "Te", "Ni", "Ni", "Ni", "Ni", "Ni", "Ni", "Ni", "Ni", "Ge", "Ge", "Ge", "Ge", "Ge", "Ge", "Ge", "Ge", "Ni", "Ni", "Ni", "Ni", "Ni", "Ni", "Ni", "Ni", "Ni", "Ni", "Ni", "Ni", "Ni", "Ni", "Ni", "Ni", "Ge", "Ge", "Ge", "Ge", "Ge", "Ge", "Ge", "Ge", "Ni", "Ni", "Ni", "Ni", "Ni", "Ni", "Ni", "Ni", "Ni", "Ni", "Ni", "Ni", "Ni", "Ni", "Ni", "Ni", "Ge", "Ge", "Ge", "Ge", "Ge", "Ge", "Ge", "Ge", "Ni", "Ni", "Ni", "Ni", "Ni", "Ni", "Ni", "Ni", "Ni", "Ni", "Ni", "Ni", "Ni", "Ni", "Ni", "Ni", "Ge", "Ge", "Ge", "Ge", "Ge", "Ge", "Ge", "Ge"], "cartesian_positions_angstrom": [[-3.226, 9.009, -17.533], [-6.63, 7.917, -17.565], [-1.053, 2.31, -17.525], [0.128, 10.134, -17.448], [-5.796, 5.515, -17.175], [4.236, 8.801, -17.05], [-2.425, 6.565, -16.988], [0.955, 7.64, -16.882], [0.103, 4.42, -16.436], [-3.254, 3.293, -16.4], [-5.435, 9.998, -16.436], [-2.035, 11.076, -16.332], [-1.242, 8.705, -15.942], [-7.991, 6.421, -16.021], [-4.661, 7.595, -15.987], [2.111, 9.771, -15.878], [-7.204, 4.209, -15.625], [-3.99, 5.423, -15.46], [2.953, 7.617, -15.352], [-0.571, 6.544, -15.294], [-3.416, 9.447, -15.188], [-1.067, 2.626, -15.112], [-6.732, 8.192, -15.133], [0.004, 10.56, -15.049], [1.562, 5.886, -14.848], [-1.873, 4.74, -14.812], [-6.036, 6.016, -14.585], [-2.692, 7.295, -14.501], [-0.239, 0.424, -14.375], [-5.171, 3.685, -14.296], [0.625, 8.426, -14.297], [-7.113, 4.664, -12.728], [-1.448, 8.529, -12.671], [-3.073, 4.284, -12.67], [2.435, 8.944, -12.612], [1.19, 4.782, -12.559], [-2.053, 11.036, -11.373], [-6.702, 7.054, -11.114], [-2.235, 6.42, -10.968], [-2.203, 2.263, -10.934], [2.338, 6.689, -10.885], [-4.264, 11.138, -9.396], [-4.518, 6.748, -9.34], [-0.049, 11.165, -9.316], [0.036, 2.242, -9.274], [0.009, 6.686, -9.222], [-4.49, 4.481, -7.854], [-4.454, 8.96, -7.844], [0.018, -0.036, -7.86], [0.004, 4.461, -7.794], [-0.015, 8.941, -7.816], [-6.702, 4.468, -6.376], [2.234, 4.468, -6.376], [2.234, 8.936, -6.376], [-2.234, 4.468, -6.376], [-2.234, 8.936, -6.376], [-2.234, 11.169, -4.653], [-6.702, 6.702, -4.653], [2.234, 6.702, -4.653], [-2.234, 2.234, -4.653], [-2.234, 6.702, -4.653], [0.0, 11.169, -2.929], [-4.468, 6.702, -2.929], [-4.468, 11.169, -2.929], [0.0, 2.234, -2.929], [0.0, 6.702, -2.929], [-4.468, 4.468, -1.464], [-4.468, 8.936, -1.464], [0.0, 0.0, -1.464], [0.0, 4.468, -1.464], [0.0, 8.936, -1.464], [-6.702, 4.468, 0.0], [2.234, 4.468, 0.0], [2.234, 8.936, 0.0], [-2.234, 4.468, 0.0], [-2.234, 8.936, 0.0], [-2.234, 11.169, 1.724], [-6.702, 6.702, 1.724], [2.234, 6.702, 1.724], [-2.234, 2.234, 1.724], [-2.234, 6.702, 1.724], [0.0, 11.169, 3.447], [-4.468, 6.702, 3.447], [-4.468, 11.169, 3.447], [0.0, 2.234, 3.447], [0.0, 6.702, 3.447], [-4.468, 4.468, 4.912], [-4.468, 8.936, 4.912], [0.0, 0.0, 4.912], [0.0, 4.468, 4.912], [0.0, 8.936, 4.912], [-6.702, 4.468, 6.376], [2.234, 4.468, 6.376], [2.234, 8.936, 6.376], [-2.234, 4.468, 6.376], [-2.234, 8.936, 6.376], [-2.19, 11.172, 8.041], [-6.76, 6.712, 8.131], [2.082, 6.697, 8.094], [-2.218, 2.257, 8.127], [-2.139, 6.711, 8.117], [-4.47, 10.994, 9.679], [-0.012, 6.504, 9.883], [-4.486, 2.258, 9.806], [-4.473, 6.698, 9.8], [0.012, 2.167, 9.991], [0.023, 8.833, 11.0], [-4.579, 13.165, 11.084], [-4.532, 4.498, 11.276], [-4.202, 8.892, 11.258], [2.17, 8.805, 12.569], [0.891, 2.513, 12.556], [-6.86, 4.434, 12.615], [2.402, 4.839, 12.674], [-2.003, 8.715, 12.717], [-2.372, 4.469, 12.728], [1.763, 6.793, 14.061], [-2.299, 6.594, 14.23], [0.894, 3.928, 14.544], [-2.766, 2.739, 14.565], [-1.704, 10.342, 14.618], [-4.934, 9.375, 14.68], [-7.343, 5.855, 14.718], [2.507, 9.228, 14.991], [-0.148, 6.108, 15.23], [-0.557, 2.116, 15.132], [-3.517, 4.921, 15.316], [-6.832, 3.67, 15.356], [3.48, 7.17, 15.483], [0.348, 9.794, 15.46], [-2.883, 8.516, 15.595], [-6.029, 7.559, 15.614], [-1.286, 4.192, 15.998], [-4.742, 3.018, 16.074], [-3.512, 10.762, 16.212], [2.045, 5.339, 16.162], [-8.826, 4.599, 16.52], [1.139, 7.753, 16.537], [-5.525, 5.433, 16.555], [-2.115, 6.571, 16.711], [-2.444, 1.996, 17.015], [0.86, 3.03, 17.011], [-1.36, 9.794, 17.218], [-4.704, 8.726, 17.267], [0.067, 5.578, 17.622], [-3.288, 4.424, 17.639], [-6.657, 3.332, 17.754], [-5.5, 11.165, 17.804], [-7.354, 5.491, 18.133], [2.708, 8.864, 18.02], [-4.035, 6.57, 18.093], [-0.626, 7.716, 18.128], [-4.535, 2.648, 18.392], [-3.416, 10.483, 18.542], [-1.181, 3.764, 18.317], [2.108, 4.885, 18.432], [0.656, 9.481, 18.859], [-2.725, 8.321, 18.884], [-0.503, 1.666, 18.853], [-6.095, 7.246, 18.879], [-5.254, 4.782, 19.335], [-4.15, 12.646, 19.38], [-1.906, 5.868, 19.311], [1.438, 7.036, 19.331], [-1.515, 10.432, 19.99], [-4.932, 9.306, 19.98], [-2.666, 2.642, 19.932], [0.65, 3.728, 19.969], [-7.447, 5.755, 20.474], [2.617, 9.102, 20.416], [-4.105, 6.864, 20.461], [-0.729, 8.0, 20.475], [-6.714, 3.612, 20.871], [3.314, 6.964, 20.866], [-3.381, 4.73, 20.855], [-0.034, 5.851, 20.846], [0.566, 9.777, 21.22], [-2.826, 8.642, 21.232], [-0.605, 1.944, 21.201], [-6.19, 7.527, 21.234], [-4.629, 2.962, 21.661], [-3.533, 10.785, 21.634], [-1.305, 4.077, 21.638], [2.033, 5.196, 21.642], [-5.485, 5.393, 22.118], [-4.35, 13.227, 22.102], [-2.111, 6.509, 22.088], [1.255, 7.657, 22.122], [-1.346, 9.84, 22.732], [-4.731, 8.737, 22.736], [-2.445, 2.008, 22.779], [0.865, 3.101, 22.752], [-6.627, 3.32, 23.233], [-5.527, 11.156, 23.226], [-3.29, 4.46, 23.216], [0.066, 5.575, 23.202], [-7.364, 5.435, 23.677], [2.753, 8.816, 23.676], [-4.028, 6.608, 23.573], [-0.638, 7.724, 23.602], [-4.532, 2.691, 24.03], [-3.459, 10.525, 24.01], [-1.206, 3.799, 23.993], [2.116, 4.926, 24.014]]}, "structure_relaxed_in_r2scan": {"lattice_angstrom": [[4.468, 8.936, 0.0], [-8.936, 4.468, 0.0], [3.888, 0.448, 41.993]], "species": ["Ni", "Ni", "Ni", "Ni", "Ni", "Ni", "Ni", "Ni", "Ni", "Ni", "Ni", "Ni", "Ni", "Ni", "Ni", "Ni", "Ge", "Ge", "Ge", "Ge", "Ge", "Ge", "Ge", "Ge", "Ni", "Ni", "Ni", "Ni", "Ni", "Ni", "Ni", "Te", "Te", "Te", "Te", "Te", "Cd", "Cd", "Cd", "Cd", "Cd", "Te", "Te", "Te", "Te", "Te", "Zn", "Zn", "Zn", "Zn", "Zn", "Te", "Te", "Te", "Te", "Te", "Cd", "Cd", "Cd", "Cd", "Cd", "Te", "Te", "Te", "Te", "Te", "Zn", "Zn", "Zn", "Zn", "Zn", "Te", "Te", "Te", "Te", "Te", "Cd", "Cd", "Cd", "Cd", "Cd", "Te", "Te", "Te", "Te", "Te", "Zn", "Zn", "Zn", "Zn", "Zn", "Te", "Te", "Te", "Te", "Te", "Cd", "Cd", "Cd", "Cd", "Cd", "Te", "Te", "Te", "Te", "Te", "Zn", "Zn", "Zn", "Zn", "Te", "Zn", "Te", "Te", "Te", "Te", "Ni", "Ni", "Ni", "Ni", "Ni", "Ni", "Ni", "Ni", "Ge", "Ge", "Ge", "Ge", "Ge", "Ge", "Ge", "Ge", "Ni", "Ni", "Ni", "Ni", "Ni", "Ni", "Ni", "Ni", "Ni", "Ni", "Ni", "Ni", "Ni", "Ni", "Ni", "Ni", "Ge", "Ge", "Ge", "Ge", "Ge", "Ge", "Ge", "Ge", "Ni", "Ni", "Ni", "Ni", "Ni", "Ni", "Ni", "Ni", "Ni", "Ni", "Ni", "Ni", "Ni", "Ni", "Ni", "Ni", "Ge", "Ge", "Ge", "Ge", "Ge", "Ge", "Ge", "Ge", "Ni", "Ni", "Ni", "Ni", "Ni", "Ni", "Ni", "Ni", "Ni", "Ni", "Ni", "Ni", "Ni", "Ni", "Ni", "Ni", "Ge", "Ge", "Ge", "Ge", "Ge", "Ge", "Ge", "Ge"], "cartesian_positions_angstrom": [[-3.23, 8.991, -17.541], [-6.636, 7.896, -17.586], [-1.055, 2.289, -17.523], [0.114, 10.117, -17.429], [-5.793, 5.449, -17.198], [4.238, 8.721, -17.028], [-2.411, 6.498, -16.984], [0.941, 7.598, -16.888], [0.072, 4.448, -16.5], [-3.26, 3.341, -16.468], [-5.482, 10.034, -16.504], [-2.085, 11.089, -16.355], [-1.275, 8.717, -15.914], [-7.997, 6.43, -16.024], [-4.695, 7.62, -15.985], [2.104, 9.803, -15.854], [-7.212, 4.21, -15.597], [-4.017, 5.46, -15.449], [2.929, 7.61, -15.299], [-0.597, 6.566, -15.267], [-3.469, 9.442, -15.202], [-1.046, 2.648, -15.11], [-6.755, 8.203, -15.142], [-0.003, 10.581, -15.061], [1.52, 5.878, -14.837], [-1.902, 4.75, -14.832], [-6.07, 6.027, -14.596], [-2.74, 7.318, -14.489], [-0.246, 0.46, -14.386], [-5.135, 3.707, -14.289], [0.638, 8.449, -14.322], [-7.106, 4.606, -12.748], [-1.442, 8.534, -12.713], [-3.046, 4.268, -12.676], [2.448, 8.974, -12.633], [1.186, 4.768, -12.53], [-2.078, 11.0, -11.339], [-6.642, 7.024, -11.193], [-2.218, 6.436, -10.967], [-2.168, 2.266, -10.909], [2.348, 6.686, -10.906], [-4.277, 11.144, -9.382], [-4.507, 6.741, -9.346], [-0.04, 11.168, -9.322], [0.087, 2.248, -9.29], [0.018, 6.701, -9.222], [-4.488, 4.48, -7.86], [-4.459, 8.957, -7.848], [0.015, -0.014, -7.867], [0.003, 4.46, -7.809], [-0.017, 8.949, -7.82], [-6.702, 4.468, -6.376], [2.234, 4.468, -6.376], [2.234, 8.936, -6.376], [-2.234, 4.468, -6.376], [-2.234, 8.936, -6.376], [-2.234, 11.169, -4.653], [-6.702, 6.702, -4.653], [2.234, 6.702, -4.653], [-2.234, 2.234, -4.653], [-2.234, 6.702, -4.653], [0.0, 11.169, -2.929], [-4.468, 6.702, -2.929], [-4.468, 11.169, -2.929], [0.0, 2.234, -2.929], [0.0, 6.702, -2.929], [-4.468, 4.468, -1.464], [-4.468, 8.936, -1.464], [0.0, 0.0, -1.464], [0.0, 4.468, -1.464], [0.0, 8.936, -1.464], [-6.702, 4.468, 0.0], [2.234, 4.468, 0.0], [2.234, 8.936, 0.0], [-2.234, 4.468, 0.0], [-2.234, 8.936, 0.0], [-2.234, 11.169, 1.724], [-6.702, 6.702, 1.724], [2.234, 6.702, 1.724], [-2.234, 2.234, 1.724], [-2.234, 6.702, 1.724], [0.0, 11.169, 3.447], [-4.468, 6.702, 3.447], [-4.468, 11.169, 3.447], [0.0, 2.234, 3.447], [0.0, 6.702, 3.447], [-4.468, 4.468, 4.912], [-4.468, 8.936, 4.912], [0.0, 0.0, 4.912], [0.0, 4.468, 4.912], [0.0, 8.936, 4.912], [-6.702, 4.468, 6.376], [2.234, 4.468, 6.376], [2.234, 8.936, 6.376], [-2.234, 4.468, 6.376], [-2.234, 8.936, 6.376], [-2.213, 11.171, 8.05], [-6.766, 6.708, 8.14], [2.076, 6.697, 8.088], [-2.241, 2.253, 8.116], [-2.144, 6.715, 8.117], [-4.487, 10.993, 9.691], [-0.014, 6.515, 9.882], [-4.497, 2.286, 9.8], [-4.466, 6.719, 9.803], [-0.008, 2.201, 9.974], [0.012, 8.859, 10.968], [-4.608, 13.189, 11.054], [-4.514, 4.527, 11.287], [-4.193, 8.894, 11.295], [2.142, 8.876, 12.568], [0.928, 2.482, 12.534], [-6.863, 4.436, 12.566], [2.37, 4.887, 12.666], [-1.982, 8.717, 12.715], [-2.324, 4.471, 12.711], [1.742, 6.837, 14.039], [-2.29, 6.586, 14.19], [0.862, 3.916, 14.518], [-2.732, 2.736, 14.525], [-1.694, 10.359, 14.602], [-4.972, 9.4, 14.644], [-7.37, 5.834, 14.697], [2.518, 9.217, 14.975], [-0.155, 6.142, 15.218], [-0.555, 2.096, 15.22], [-3.503, 4.924, 15.281], [-6.859, 3.648, 15.309], [3.492, 7.168, 15.447], [0.354, 9.82, 15.405], [-2.91, 8.519, 15.511], [-6.011, 7.545, 15.499], [-1.268, 4.206, 15.957], [-4.743, 3.064, 15.988], [-3.522, 10.734, 16.172], [2.021, 5.349, 16.11], [-8.819, 4.578, 16.545], [1.108, 7.805, 16.552], [-5.545, 5.474, 16.568], [-2.145, 6.634, 16.703], [-2.429, 1.947, 17.006], [0.933, 3.015, 17.027], [-1.349, 9.702, 17.194], [-4.719, 8.646, 17.248], [0.064, 5.574, 17.589], [-3.275, 4.416, 17.595], [-6.654, 3.295, 17.702], [-5.5, 11.139, 17.768], [-7.332, 5.436, 18.156], [2.716, 8.825, 18.036], [-4.028, 6.511, 18.152], [-0.624, 7.669, 18.18], [-4.531, 2.6, 18.275], [-3.408, 10.426, 18.466], [-1.162, 3.731, 18.236], [2.117, 4.844, 18.361], [0.66, 9.457, 18.848], [-2.734, 8.278, 18.89], [-0.487, 1.646, 18.829], [-6.092, 7.213, 18.883], [-5.228, 4.659, 19.38], [-4.124, 12.558, 19.383], [-1.883, 5.775, 19.354], [1.456, 6.945, 19.366], [-1.54, 10.531, 19.957], [-4.966, 9.387, 19.98], [-2.702, 2.744, 19.86], [0.599, 3.831, 19.945], [-7.472, 5.776, 20.475], [2.613, 9.13, 20.405], [-4.138, 6.889, 20.506], [-0.74, 8.043, 20.499], [-6.753, 3.66, 20.96], [3.298, 7.021, 20.934], [-3.403, 4.776, 20.938], [-0.06, 5.907, 20.934], [0.563, 9.839, 21.174], [-2.847, 8.689, 21.195], [-0.633, 1.999, 21.153], [-6.241, 7.57, 21.202], [-4.648, 2.991, 21.676], [-3.548, 10.805, 21.664], [-1.324, 4.099, 21.676], [2.017, 5.227, 21.664], [-5.542, 5.475, 22.194], [-4.393, 13.336, 22.176], [-2.142, 6.594, 22.154], [1.229, 7.758, 22.176], [-1.309, 9.742, 22.722], [-4.714, 8.638, 22.738], [-2.405, 1.9, 22.809], [0.878, 2.992, 22.788], [-6.632, 3.28, 23.289], [-5.517, 11.118, 23.258], [-3.293, 4.408, 23.27], [0.074, 5.531, 23.252], [-7.356, 5.377, 23.819], [2.765, 8.747, 23.811], [-4.02, 6.548, 23.677], [-0.62, 7.669, 23.714], [-4.531, 2.623, 24.014], [-3.46, 10.472, 24.024], [-1.202, 3.736, 24.01], [2.136, 4.87, 24.005]]}}, {"contact_face": "(001)", "contact_strains_percent": [6.3, -2.7], "area_angstrom2": 119.8, "formula": "Cd24Ge60Ni126Te55Zn25", "electron_barrier_eV": 0.83, "hole_barrier_eV": 0.65, "interface_energy_J_per_m2": 1.18, "rough_electron_barriers_at_the_semiconductors_upper_and_lower_faces_from_the_field_in_its_middle_eV": [1.07, 0.58], "depth_of_the_deepest_atom_whose_bonding_differs_from_the_bulks_angstrom": 3.5, "k_mesh": [4, 2, 1], "largest_force_eV_per_angstrom": 0.046, "relaxation_settled": true, "thickest_mixed_layer_angstrom": 0.0, "contact_atoms": 186, "contact_atoms_over_3.6_angstrom_from_the_semiconductors": 139, "structure_from_the_learned_potential": {"lattice_angstrom": [[8.936, 0.0, 0.0], [0.0, 13.403, 0.0], [3.199, 3.227, 46.123]], "species": ["Ge", "Ge", "Ge", "Ge", "Ge", "Ge", "Ni", "Ni", "Ni", "Ni", "Ni", "Ni", "Ni", "Ni", "Ni", "Ni", "Ni", "Ni", "Ge", "Ge", "Ge", "Ge", "Ge", "Ge", "Ni", "Ni", "Ni", "Ni", "Ni", "Ni", "Ni", "Ni", "Ni", "Ni", "Ni", "Ni", "Te", "Te", "Te", "Te", "Te", "Te", "Cd", "Cd", "Te", "Cd", "Cd", "Cd", "Cd", "Te", "Te", "Te", "Te", "Te", "Te", "Zn", "Zn", "Zn", "Zn", "Zn", "Zn", "Te", "Te", "Te", "Te", "Te", "Te", "Cd", "Cd", "Cd", "Cd", "Cd", "Cd", "Te", "Te", "Te", "Te", "Te", "Te", "Zn", "Zn", "Zn", "Zn", "Zn", "Zn", "Te", "Te", "Te", "Te", "Te", "Te", "Cd", "Cd", "Cd", "Cd", "Cd", "Cd", "Te", "Te", "Te", "Te", "Te", "Te", "Zn", "Zn", "Zn", "Zn", "Zn", "Zn", "Te", "Te", "Te", "Te", "Te", "Te", "Cd", "Cd", "Cd", "Cd", "Cd", "Cd", "Te", "Te", "Te", "Te", "Te", "Te", "Zn", "Zn", "Zn", "Zn", "Zn", "Te", "Te", "Te", "Te", "Te", "Te", "Zn", "Zn", "Ni", "Ni", "Ni", "Ni", "Ni", "Ge", "Ge", "Ni", "Ge", "Ge", "Ni", "Ni", "Ni", "Ge", "Ge", "Ni", "Ni", "Ni", "Ni", "Ni", "Ni", "Ni", "Ni", "Ni", "Ge", "Ge", "Ge", "Ge", "Ge", "Ge", "Ni", "Ni", "Ni", "Ni", "Ni", "Ni", "Ni", "Ni", "Ni", "Ni", "Ni", "Ni", "Ge", "Ge", "Ge", "Ge", "Ge", "Ge", "Ni", "Ni", "Ni", "Ni", "Ni", "Ni", "Ni", "Ni", "Ni", "Ni", "Ni", "Ni", "Ge", "Ge", "Ge", "Ge", "Ge", "Ge", "Ni", "Ni", "Ni", "Ni", "Ni", "Ni", "Ni", "Ni", "Ni", "Ni", "Ni", "Ni", "Ge", "Ge", "Ge", "Ge", "Ge", "Ge", "Ni", "Ni", "Ni", "Ni", "Ni", "Ni", "Ni", "Ni", "Ni", "Ni", "Ni", "Ni", "Ge", "Ge", "Ge", "Ge", "Ge", "Ge", "Ni", "Ni", "Ni", "Ni", "Ni", "Ni", "Ni", "Ni", "Ni", "Ni", "Ni", "Ni", "Ge", "Ge", "Ge", "Ge", "Ge", "Ge", "Ni", "Ni", "Ni", "Ni", "Ni", "Ni", "Ni", "Ni", "Ni", "Ni", "Ni", "Ni", "Ge", "Ge", "Ge", "Ge", "Ge", "Ge", "Ni", "Ni", "Ni", "Ni", "Ni", "Ni", "Ni", "Ni", "Ni", "Ni", "Ni", "Ni"], "cartesian_positions_angstrom": [[6.992, 2.485, -16.857], [4.019, 11.363, -16.832], [6.974, 9.249, -16.816], [4.0, 4.669, -16.802], [1.088, 0.35, -16.725], [1.064, 6.999, -16.65], [8.738, 11.751, -16.527], [8.844, 4.935, -16.528], [5.693, 7.271, -16.54], [5.684, 0.537, -16.523], [2.721, 9.346, -16.466], [2.698, 2.652, -16.457], [5.128, 3.064, -15.62], [5.084, 9.736, -15.582], [2.242, 12.116, -15.585], [8.315, 1.19, -15.424], [8.249, 7.95, -15.379], [2.359, 5.509, -15.376], [7.03, 5.851, -15.287], [0.856, 10.123, -15.17], [3.819, 7.666, -15.127], [6.965, 12.553, -15.158], [3.886, 1.104, -15.074], [0.897, 3.365, -15.078], [7.482, 3.609, -14.812], [7.462, 10.327, -14.69], [4.672, 12.264, -14.664], [1.612, 7.96, -14.468], [4.815, 5.489, -14.656], [1.659, 1.161, -14.333], [6.129, 1.235, -14.183], [0.18, 5.72, -14.187], [5.988, 7.866, -14.14], [0.221, 12.286, -14.117], [3.061, 10.184, -14.098], [3.152, 3.299, -14.043], [5.468, 10.171, -13.103], [5.594, 3.535, -13.086], [2.571, 12.526, -13.011], [8.244, 0.824, -12.846], [8.09, 7.559, -12.855], [2.102, 5.129, -12.704], [8.479, 10.677, -12.175], [4.824, 6.733, -12.178], [2.254, 8.91, -12.082], [2.149, 2.23, -11.76], [6.675, 2.269, -10.579], [2.326, 11.134, -10.202], [2.187, 6.72, -10.128], [4.193, 2.138, -9.42], [0.207, 2.337, -9.363], [8.679, 11.199, -9.322], [4.773, 6.65, -9.291], [4.858, 11.194, -9.326], [8.585, 6.695, -9.276], [-0.006, 0.096, -7.851], [8.941, 4.536, -7.806], [8.914, 8.894, -7.834], [4.465, 13.337, -7.838], [4.466, 4.354, -7.864], [4.499, 9.021, -7.844], [6.702, 0.0, -6.376], [6.702, 4.468, -6.376], [6.702, 8.936, -6.376], [2.234, 13.403, -6.376], [2.234, 4.468, -6.376], [2.234, 8.936, -6.376], [6.702, 11.169, -4.653], [6.702, 2.234, -4.653], [6.702, 6.702, -4.653], [2.234, 11.169, -4.653], [2.234, 2.234, -4.653], [2.234, 6.702, -4.653], [0.0, 11.169, -2.929], [8.936, 2.234, -2.929], [0.0, 6.702, -2.929], [4.468, 11.169, -2.929], [4.468, 2.234, -2.929], [4.468, 6.702, -2.929], [0.0, 0.0, -1.464], [8.936, 4.468, -1.464], [8.936, 8.936, -1.464], [4.468, 13.403, -1.464], [4.468, 4.468, -1.464], [4.468, 8.936, -1.464], [6.702, 0.0, 0.0], [6.702, 4.468, 0.0], [6.702, 8.936, 0.0], [2.234, 13.403, 0.0], [2.234, 4.468, 0.0], [2.234, 8.936, 0.0], [6.702, 11.169, 1.724], [6.702, 2.234, 1.724], [6.702, 6.702, 1.724], [2.234, 11.169, 1.724], [2.234, 2.234, 1.724], [2.234, 6.702, 1.724], [0.0, 11.169, 3.447], [8.936, 2.234, 3.447], [0.0, 6.702, 3.447], [4.468, 11.169, 3.447], [4.468, 2.234, 3.447], [4.468, 6.702, 3.447], [0.0, 0.0, 4.912], [8.936, 4.468, 4.912], [8.936, 8.936, 4.912], [4.468, 13.403, 4.912], [4.468, 4.468, 4.912], [4.468, 8.936, 4.912], [6.702, 0.0, 6.376], [6.702, 4.468, 6.376], [6.702, 8.936, 6.376], [2.234, 13.403, 6.376], [2.234, 4.468, 6.376], [2.234, 8.936, 6.376], [6.614, 11.185, 8.15], [6.828, 2.225, 8.087], [6.562, 6.705, 8.048], [2.294, 11.176, 8.124], [2.194, 2.221, 8.143], [2.335, 6.702, 8.073], [4.459, 6.825, 9.818], [8.896, 6.727, 9.631], [4.433, 11.022, 9.918], [4.552, 2.158, 9.763], [0.008, 11.21, 9.87], [8.932, 2.214, 10.027], [4.608, 4.49, 10.958], [4.695, 13.29, 11.111], [8.721, 8.855, 11.115], [8.859, 4.647, 11.248], [0.082, 13.32, 11.569], [6.314, 8.896, 12.352], [2.363, 4.876, 12.357], [6.607, 4.844, 12.698], [2.528, 0.356, 12.85], [6.652, 12.702, 12.906], [1.484, 9.128, 13.191], [4.581, 7.248, 13.555], [1.611, 2.9, 13.798], [6.476, 10.423, 14.332], [0.708, 0.743, 14.628], [6.368, 3.328, 14.58], [0.697, 7.417, 14.796], [2.978, 5.804, 14.727], [7.242, 1.22, 14.838], [7.275, 8.038, 14.807], [3.068, 12.482, 14.913], [4.267, 10.464, 14.993], [4.182, 3.676, 15.088], [3.057, 8.394, 15.13], [8.909, 9.823, 15.185], [5.728, 5.815, 15.221], [0.726, 5.167, 15.254], [0.845, 11.928, 15.342], [3.072, 1.573, 15.311], [8.726, 3.066, 15.394], [5.879, 12.68, 15.414], [5.397, 8.628, 16.151], [5.428, 1.88, 16.329], [8.023, 6.418, 16.333], [2.245, 3.772, 16.342], [2.422, 10.569, 16.41], [8.238, 13.274, 16.478], [7.196, 11.049, 16.499], [7.023, 4.302, 16.595], [4.032, 6.708, 16.602], [1.112, 1.758, 16.74], [4.108, 13.382, 16.76], [1.196, 8.61, 16.749], [1.692, 6.312, 17.196], [1.796, 12.984, 17.39], [4.723, 4.302, 17.37], [4.838, 11.04, 17.36], [7.744, 8.803, 17.334], [7.699, 2.131, 17.563], [0.314, 10.865, 17.865], [0.223, 4.225, 17.899], [6.226, 13.29, 17.978], [3.323, 8.682, 17.954], [6.115, 6.592, 17.891], [3.27, 1.968, 17.993], [2.62, 10.96, 18.675], [2.534, 4.267, 18.597], [8.519, 13.057, 18.752], [5.631, 8.907, 18.533], [8.459, 6.467, 18.61], [5.572, 2.174, 18.685], [0.87, 8.422, 19.008], [0.852, 1.687, 19.032], [6.932, 10.897, 18.892], [3.794, 6.26, 18.894], [6.836, 4.223, 18.942], [3.873, 12.954, 19.034], [1.505, 12.587, 19.956], [1.433, 5.922, 19.836], [7.397, 1.337, 19.937], [4.529, 10.47, 19.889], [7.414, 8.153, 19.854], [4.426, 3.799, 19.889], [8.721, 10.121, 20.195], [8.645, 3.385, 20.162], [5.782, 12.457, 20.245], [2.755, 7.873, 20.228], [5.684, 5.8, 20.188], [2.749, 1.193, 20.261], [2.086, 10.162, 20.912], [2.02, 3.482, 20.873], [8.059, 12.353, 21.008], [5.06, 8.05, 20.846], [8.001, 5.687, 20.896], [5.038, 1.305, 20.923], [0.584, 7.918, 21.532], [0.578, 1.21, 21.553], [6.569, 10.214, 21.5], [3.533, 5.75, 21.502], [6.515, 3.504, 21.485], [3.582, 12.43, 21.567], [1.273, 12.346, 22.253], [1.222, 5.628, 22.151], [7.217, 1.257, 22.243], [4.264, 10.161, 22.194], [7.214, 7.937, 22.173], [4.216, 3.462, 22.182], [8.923, 10.355, 22.526], [8.878, 3.649, 22.494], [5.952, 12.656, 22.558], [2.978, 8.19, 22.519], [5.924, 5.955, 22.5], [2.959, 1.479, 22.554], [2.395, 10.717, 23.48], [2.348, 4.035, 23.443], [8.332, 13.006, 23.478], [5.358, 8.516, 23.455], [8.313, 6.283, 23.421], [5.335, 1.836, 23.472], [1.104, 8.743, 23.785], [1.08, 2.055, 23.792], [7.068, 11.005, 23.787], [4.065, 6.534, 23.77], [7.032, 4.309, 23.763], [4.081, 13.24, 23.812], [1.78, 13.189, 24.477], [1.761, 6.469, 24.413], [7.718, 2.047, 24.486], [4.762, 10.945, 24.487], [7.731, 8.723, 24.457], [4.733, 4.256, 24.456], [0.303, 10.947, 25.084], [0.273, 4.252, 25.059], [6.234, 13.184, 25.11], [3.269, 8.725, 25.071], [6.225, 6.481, 25.068], [3.25, 2.042, 25.082], [2.596, 10.991, 25.802], [2.57, 4.309, 25.762], [8.538, 13.228, 25.772], [5.568, 8.749, 25.771], [8.527, 6.529, 25.727], [5.55, 2.056, 25.78], [0.891, 8.491, 26.09], [0.88, 1.812, 26.093], [6.838, 10.728, 26.098], [3.856, 6.292, 26.071], [6.824, 4.047, 26.078], [3.856, 12.992, 26.112], [1.48, 12.658, 27.01], [1.476, 5.988, 26.973], [7.438, 1.48, 27.002], [4.426, 10.323, 27.085], [7.45, 8.17, 27.012], [4.418, 3.67, 27.035], [8.735, 10.148, 27.328], [8.71, 3.461, 27.324], [5.7, 12.336, 27.359], [2.786, 7.966, 27.336], [5.709, 5.663, 27.345], [2.759, 1.261, 27.34], [2.105, 10.242, 28.14], [2.08, 3.574, 28.082], [8.01, 12.44, 28.015], [5.11, 7.935, 28.052], [8.013, 5.738, 27.988], [5.07, 1.228, 28.037], [0.611, 8.016, 28.672], [0.602, 1.346, 28.674], [6.522, 10.171, 28.616], [3.57, 5.763, 28.6], [6.533, 3.493, 28.619], [3.558, 12.452, 28.647]]}, "structure_relaxed_in_r2scan": {"lattice_angstrom": [[8.936, 0.0, 0.0], [0.0, 13.403, 0.0], [3.215, 3.21, 46.101]], "species": ["Ge", "Ge", "Ge", "Ge", "Ge", "Ge", "Ni", "Ni", "Ni", "Ni", "Ni", "Ni", "Ni", "Ni", "Ni", "Ni", "Ni", "Ni", "Ge", "Ge", "Ge", "Ge", "Ge", "Ge", "Ni", "Ni", "Ni", "Ni", "Ni", "Ni", "Ni", "Ni", "Ni", "Ni", "Ni", "Ni", "Te", "Te", "Te", "Te", "Te", "Te", "Cd", "Cd", "Te", "Cd", "Cd", "Cd", "Cd", "Te", "Te", "Te", "Te", "Te", "Te", "Zn", "Zn", "Zn", "Zn", "Zn", "Zn", "Te", "Te", "Te", "Te", "Te", "Te", "Cd", "Cd", "Cd", "Cd", "Cd", "Cd", "Te", "Te", "Te", "Te", "Te", "Te", "Zn", "Zn", "Zn", "Zn", "Zn", "Zn", "Te", "Te", "Te", "Te", "Te", "Te", "Cd", "Cd", "Cd", "Cd", "Cd", "Cd", "Te", "Te", "Te", "Te", "Te", "Te", "Zn", "Zn", "Zn", "Zn", "Zn", "Zn", "Te", "Te", "Te", "Te", "Te", "Te", "Cd", "Cd", "Cd", "Cd", "Cd", "Cd", "Te", "Te", "Te", "Te", "Te", "Te", "Zn", "Zn", "Zn", "Zn", "Zn", "Te", "Te", "Te", "Te", "Te", "Te", "Zn", "Zn", "Ni", "Ni", "Ni", "Ni", "Ni", "Ge", "Ge", "Ni", "Ge", "Ge", "Ni", "Ni", "Ni", "Ge", "Ge", "Ni", "Ni", "Ni", "Ni", "Ni", "Ni", "Ni", "Ni", "Ni", "Ge", "Ge", "Ge", "Ge", "Ge", "Ge", "Ni", "Ni", "Ni", "Ni", "Ni", "Ni", "Ni", "Ni", "Ni", "Ni", "Ni", "Ni", "Ge", "Ge", "Ge", "Ge", "Ge", "Ge", "Ni", "Ni", "Ni", "Ni", "Ni", "Ni", "Ni", "Ni", "Ni", "Ni", "Ni", "Ni", "Ge", "Ge", "Ge", "Ge", "Ge", "Ge", "Ni", "Ni", "Ni", "Ni", "Ni", "Ni", "Ni", "Ni", "Ni", "Ni", "Ni", "Ni", "Ge", "Ge", "Ge", "Ge", "Ge", "Ge", "Ni", "Ni", "Ni", "Ni", "Ni", "Ni", "Ni", "Ni", "Ni", "Ni", "Ni", "Ni", "Ge", "Ge", "Ge", "Ge", "Ge", "Ge", "Ni", "Ni", "Ni", "Ni", "Ni", "Ni", "Ni", "Ni", "Ni", "Ni", "Ni", "Ni", "Ge", "Ge", "Ge", "Ge", "Ge", "Ge", "Ni", "Ni", "Ni", "Ni", "Ni", "Ni", "Ni", "Ni", "Ni", "Ni", "Ni", "Ni", "Ge", "Ge", "Ge", "Ge", "Ge", "Ge", "Ni", "Ni", "Ni", "Ni", "Ni", "Ni", "Ni", "Ni", "Ni", "Ni", "Ni", "Ni"], "cartesian_positions_angstrom": [[6.966, 2.499, -16.88], [3.986, 11.338, -16.84], [6.959, 9.242, -16.847], [3.951, 4.64, -16.805], [1.085, 0.359, -16.76], [1.046, 6.994, -16.673], [8.728, 11.79, -16.522], [8.835, 4.931, -16.524], [5.693, 7.279, -16.534], [5.696, 0.546, -16.509], [2.716, 9.319, -16.469], [2.654, 2.619, -16.436], [5.121, 3.069, -15.626], [5.088, 9.735, -15.592], [2.236, 12.138, -15.58], [8.292, 1.168, -15.45], [8.25, 7.957, -15.396], [2.375, 5.583, -15.324], [7.027, 5.846, -15.301], [0.864, 10.139, -15.21], [3.828, 7.675, -15.141], [6.952, 12.549, -15.147], [3.887, 1.106, -15.098], [0.894, 3.385, -15.073], [7.494, 3.592, -14.84], [7.472, 10.328, -14.733], [4.646, 12.262, -14.703], [1.614, 7.981, -14.472], [4.817, 5.501, -14.704], [1.643, 1.178, -14.356], [6.118, 1.227, -14.15], [0.154, 5.685, -14.177], [5.99, 7.855, -14.13], [0.222, 12.268, -14.093], [3.06, 10.194, -14.112], [3.154, 3.283, -14.028], [5.484, 10.142, -13.13], [5.613, 3.55, -13.105], [2.593, 12.559, -13.044], [8.283, 0.853, -12.895], [8.144, 7.598, -12.898], [2.117, 5.149, -12.747], [8.443, 10.713, -12.172], [4.919, 6.671, -12.168], [2.299, 8.905, -12.102], [2.189, 2.218, -11.79], [6.666, 2.27, -10.595], [2.324, 11.102, -10.195], [2.17, 6.72, -10.139], [4.194, 2.144, -9.407], [0.211, 2.325, -9.386], [8.678, 11.198, -9.31], [4.759, 6.652, -9.277], [4.864, 11.199, -9.33], [8.563, 6.687, -9.282], [-0.007, 0.106, -7.85], [8.941, 4.531, -7.815], [8.916, 8.881, -7.84], [4.463, 13.336, -7.84], [4.467, 4.355, -7.858], [4.495, 9.04, -7.841], [6.702, 0.0, -6.376], [6.702, 4.468, -6.376], [6.702, 8.936, -6.376], [2.234, 13.403, -6.376], [2.234, 4.468, -6.376], [2.234, 8.936, -6.376], [6.702, 11.169, -4.653], [6.702, 2.234, -4.653], [6.702, 6.702, -4.653], [2.234, 11.169, -4.653], [2.234, 2.234, -4.653], [2.234, 6.702, -4.653], [0.0, 11.169, -2.929], [8.936, 2.234, -2.929], [0.0, 6.702, -2.929], [4.468, 11.169, -2.929], [4.468, 2.234, -2.929], [4.468, 6.702, -2.929], [0.0, 0.0, -1.464], [8.936, 4.468, -1.464], [8.936, 8.936, -1.464], [4.468, 13.403, -1.464], [4.468, 4.468, -1.464], [4.468, 8.936, -1.464], [6.702, 0.0, 0.0], [6.702, 4.468, 0.0], [6.702, 8.936, 0.0], [2.234, 13.403, 0.0], [2.234, 4.468, 0.0], [2.234, 8.936, 0.0], [6.702, 11.169, 1.724], [6.702, 2.234, 1.724], [6.702, 6.702, 1.724], [2.234, 11.169, 1.724], [2.234, 2.234, 1.724], [2.234, 6.702, 1.724], [0.0, 11.169, 3.447], [8.936, 2.234, 3.447], [0.0, 6.702, 3.447], [4.468, 11.169, 3.447], [4.468, 2.234, 3.447], [4.468, 6.702, 3.447], [0.0, 0.0, 4.912], [8.936, 4.468, 4.912], [8.936, 8.936, 4.912], [4.468, 13.403, 4.912], [4.468, 4.468, 4.912], [4.468, 8.936, 4.912], [6.702, 0.0, 6.376], [6.702, 4.468, 6.376], [6.702, 8.936, 6.376], [2.234, 13.403, 6.376], [2.234, 4.468, 6.376], [2.234, 8.936, 6.376], [6.6, 11.182, 8.161], [6.821, 2.227, 8.1], [6.554, 6.706, 8.05], [2.289, 11.178, 8.125], [2.188, 2.223, 8.15], [2.323, 6.7, 8.071], [4.448, 6.835, 9.811], [8.889, 6.725, 9.629], [4.417, 11.033, 9.916], [4.542, 2.17, 9.766], [0.001, 11.205, 9.867], [8.932, 2.207, 10.039], [4.603, 4.501, 10.962], [4.696, 13.302, 11.113], [8.722, 8.849, 11.138], [8.836, 4.646, 11.248], [0.082, 13.299, 11.575], [6.303, 8.904, 12.39], [2.359, 4.873, 12.386], [6.58, 4.871, 12.696], [2.516, 0.287, 12.868], [6.637, 12.726, 12.919], [1.468, 9.19, 13.213], [4.605, 7.211, 13.539], [1.622, 2.857, 13.77], [6.463, 10.448, 14.361], [0.73, 0.755, 14.648], [6.39, 3.352, 14.583], [0.739, 7.429, 14.808], [2.994, 5.809, 14.748], [7.273, 1.252, 14.885], [7.312, 8.068, 14.824], [3.115, 12.475, 14.962], [4.251, 10.447, 14.975], [4.194, 3.677, 15.089], [3.085, 8.378, 15.132], [8.912, 9.835, 15.203], [5.7, 5.815, 15.274], [0.743, 5.175, 15.261], [0.88, 11.933, 15.356], [3.084, 1.59, 15.335], [8.759, 3.087, 15.412], [5.91, 12.703, 15.421], [5.403, 8.645, 16.14], [5.43, 1.913, 16.332], [8.021, 6.427, 16.326], [2.247, 3.763, 16.356], [2.423, 10.534, 16.41], [8.258, 13.255, 16.477], [7.216, 11.061, 16.538], [7.04, 4.302, 16.62], [4.03, 6.738, 16.639], [1.133, 1.751, 16.76], [4.118, 13.422, 16.783], [1.208, 8.593, 16.761], [1.687, 6.301, 17.203], [1.804, 12.969, 17.399], [4.723, 4.318, 17.354], [4.835, 11.052, 17.309], [7.738, 8.819, 17.313], [7.701, 2.121, 17.528], [0.33, 10.851, 17.93], [0.244, 4.188, 17.977], [6.229, 13.304, 17.997], [3.319, 8.683, 18.062], [6.114, 6.632, 17.949], [3.275, 1.959, 18.088], [2.64, 10.965, 18.655], [2.552, 4.27, 18.589], [8.531, 13.051, 18.736], [5.645, 8.943, 18.513], [8.458, 6.445, 18.593], [5.603, 2.202, 18.671], [0.862, 8.408, 19.016], [0.848, 1.682, 19.043], [6.93, 10.927, 18.928], [3.794, 6.258, 18.925], [6.845, 4.239, 18.961], [3.879, 12.954, 19.046], [1.495, 12.553, 19.943], [1.415, 5.889, 19.828], [7.385, 1.298, 19.924], [4.524, 10.484, 19.882], [7.4, 8.132, 19.83], [4.425, 3.795, 19.883], [8.702, 10.09, 20.21], [8.618, 3.354, 20.191], [5.773, 12.469, 20.268], [2.712, 7.831, 20.264], [5.676, 5.79, 20.211], [2.715, 1.156, 20.291], [2.088, 10.134, 20.863], [2.013, 3.454, 20.83], [8.048, 12.32, 20.968], [5.029, 8.049, 20.778], [7.992, 5.676, 20.867], [5.014, 1.304, 20.869], [0.574, 7.896, 21.586], [0.569, 1.18, 21.605], [6.556, 10.179, 21.546], [3.512, 5.743, 21.563], [6.507, 3.484, 21.538], [3.568, 12.424, 21.619], [1.253, 12.315, 22.227], [1.194, 5.594, 22.128], [7.197, 1.235, 22.22], [4.249, 10.161, 22.171], [7.192, 7.907, 22.141], [4.203, 3.458, 22.16], [8.921, 10.333, 22.529], [8.87, 3.624, 22.512], [5.943, 12.637, 22.576], [2.976, 8.194, 22.529], [5.909, 5.938, 22.517], [2.959, 1.477, 22.562], [2.4, 10.721, 23.471], [2.35, 4.036, 23.423], [8.331, 13.006, 23.458], [5.367, 8.542, 23.426], [8.308, 6.284, 23.409], [5.344, 1.861, 23.452], [1.117, 8.757, 23.799], [1.095, 2.063, 23.804], [7.082, 11.008, 23.791], [4.085, 6.572, 23.788], [7.041, 4.314, 23.775], [4.102, 13.271, 23.827], [1.788, 13.204, 24.405], [1.77, 6.481, 24.335], [7.726, 2.063, 24.43], [4.77, 10.973, 24.437], [7.738, 8.732, 24.395], [4.735, 4.292, 24.392], [0.306, 10.966, 25.118], [0.278, 4.275, 25.095], [6.247, 13.209, 25.15], [3.281, 8.736, 25.104], [6.238, 6.501, 25.11], [3.265, 2.058, 25.114], [2.607, 11.0, 25.783], [2.583, 4.324, 25.727], [8.558, 13.248, 25.739], [5.584, 8.767, 25.738], [8.542, 6.548, 25.699], [5.569, 2.077, 25.753], [0.899, 8.503, 26.089], [0.888, 1.828, 26.095], [6.849, 10.742, 26.094], [3.862, 6.3, 26.074], [6.831, 4.063, 26.081], [3.858, 12.999, 26.109], [1.482, 12.665, 26.97], [1.476, 5.985, 26.933], [7.436, 1.472, 26.978], [4.434, 10.327, 27.05], [7.443, 8.163, 26.986], [4.42, 3.683, 26.987], [8.728, 10.133, 27.329], [8.7, 3.448, 27.328], [5.692, 12.333, 27.352], [2.772, 7.959, 27.337], [5.704, 5.662, 27.353], [2.749, 1.261, 27.342], [2.107, 10.237, 28.082], [2.076, 3.584, 28.012], [8.013, 12.421, 27.946], [5.103, 7.931, 27.989], [8.016, 5.729, 27.923], [5.064, 1.233, 27.976], [0.59, 8.011, 28.662], [0.593, 1.336, 28.683], [6.532, 10.133, 28.632], [3.553, 5.749, 28.602], [6.555, 3.457, 28.63], [3.559, 12.456, 28.649]]}}], "notes_on_the_results": {"notes": ["in cells 1, 2 and 3 the two interfaces together are rich in the semiconductor's anions, as the search could choose among a face's endings and add atoms; a real contact with fewer to draw on could have another barrier", "the search could add or remove atoms at the chemical potentials given, as if from a reservoir, and the interface energy includes what that gained; had the two crystals been their only source, with pure elements left over or the alloy's proportions shifted, the same cells would give 1.37 J/m², or less if those elements reacted in turn", "along (001) this ordered alloy is a stack of pure planes, and the search tried only three of each face's four endings, so which parent compound's layer meets the contact, and a surplus of up to a plane, may come from that limit or from only a slight preference"]}, "run_times": ["structure search with the learned potential PET-MAD, 3 runs (204 to 290 atoms): 2,483 to 2,614 s each on 16 vCPUs (AMD EPYC).", "r²SCAN relaxation in our DFT code, 3 runs (204 to 290 atoms): 404 to 686 s each on 60 vCPUs (AMD EPYC, Intel Xeon).", "r²SCAN single point in our DFT code (244 atoms): 1,248 s on 60 vCPUs (AMD EPYC).", "r²SCAN single point in our DFT code, 2 runs (204 to 290 atoms): 639 to 904 s each on 60 vCPUs (Intel Xeon)."]}